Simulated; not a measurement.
{"formula": "Ho5ErN6", "space_group": "C2/m", "property": "band gap", "method": {"name": "HSE06, without phonons or spin–orbit coupling", "program": "our DFT code", "known_error": "In our tests on six semiconductors with 4f electrons in the core, HSE06's gap was narrower than the measured one, mostly an edge of absorption, by 0.35 eV on average and by up to 0.6."}, "notes": ["Real 4f levels can lie within the gap, and absorb light below it.", "Coordinates of k are in the reciprocal axes of the conventional cell.", "The remaining notes are on the crystal's structure and ground state.", "Ho and Er are calculated as trivalent, with their 4f electrons held in the core, so those moments and levels are left out. Their PAW files are pslibrary's, regenerated with an added f projector that was set by agreement with VASP."], "values": {"band_gap_eV": 0.9, "gap_type": "indirect", "valence_top_at": "Γ", "conduction_bottom_at": "zone-boundary point k = (0.5, 0.5, −0.5)", "least_direct_gap_eV": 1.38, "least_direct_gap_at": "zone-boundary point k = (0.5, 0.5, −0.5)"}, "structure": {"cell": {"a": 5.935, "b": 10.28, "c": 5.935, "beta": 109.47}, "sites": [["Ho", "2a", 0, 0, 0], ["Ho", "4g", 0, 0.3335, 0], ["Ho", "4h", 0, 0.1667, 0.5], ["Er", "2d", 0, 0.5, 0.5], ["N", "4i", 0.2507, 0, 0.7495], ["N", "8j", 0.2494, 0.3338, 0.7495]], "relaxed_in": "r²SCAN", "starting_structure": "a calculated one from the Alexandria database"}, "ground_state": {"method": "r²SCAN", "program": "our DFT code", "energy_above_hull_meV_per_atom": 2, "band_gap_eV": 0.42, "magnetic_order_without_4f_moments": "none"}, "run_times": {"this_property": ["Our DFT code, HSE06 single point with band energies (12 atoms, 100 k-points, bands at 4 k-points): 7.0 min on 16 vCPUs (Intel Xeon)."]}}